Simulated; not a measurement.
{"formula": "CrVW2O8", "space_group": "Cmmm", "property": "orbital make-up of the electronic states", "method": {"name": "r²SCAN+U (U = 1 eV on Cr, 1 eV on V and 3 eV on W), with Löwdin's projections of the states", "program": "our DFT code", "known_error": "In our tests on eleven compounds of Cr to Ni, VASP's U, which acts on other orbitals than our DFT code's, gave the d states 1 to 9 points more of the valence edge, in one made the lowest empty state another band's, and moved the d states' centre up by up to 0.4 eV and the anion's p down by up to 0.6 in the five where those were compared, while another choice of orbitals often changes a share by 10 to 60% of itself."}, "notes": ["Our DFT code projects the states on free atoms' orbitals, made orthogonal by Löwdin's method, and our own script averages over energy, so counts and shares are approximate.", "A shell's centre is the mean energy of the middle 80% of its filled states, over all its element's atoms, and its marks are the means around their 10% and 90% points. Its count includes its share of the bonds, so a formally empty shell has one too.", "What a shell has below the lowest energy that is counted, as in the 2s bands of N, O and F, is left out, so its count can be short.", "Energies are from the valence-band top, and states are counted down to −12 eV. A shell may have gaps between its marks, so its centre is a mean and needn't be a level. Weight in a distant band can pull a mark far out, and the centre too.", "The U lowers the filled states of the shell that it acts on and raises the empty ones, so these figures depend on its size.", "The shares of the highest filled and the lowest empty state are means over any states that are degenerate with them. Those within 0.3 eV can differ, since a flatter band nearby can outweigh that state.", "The rest of the states lies in shells that aren't named, such as most elements' outer s, or in no orbital, as between the atoms. Most metals' empty p shells aren't projected on, so their neighbours' counts and shares take in part of that weight.", "These states are calculated without spin–orbit coupling, which would split W 5d.", "The remaining notes are on the crystal's structure and ground state.", "The gap in r²SCAN+U may be too narrow, but a U on Mo or W can also open a gap in a crystal that is really a metal.", "The magnetic orders were compared without spin–orbit coupling, which is strong on W, and can change which is lowest.", "r²SCAN+U can choose the wrong magnetic order, or give one to a crystal that really has none."], "caution": "The crystal's structure or ground state is in some doubt; see the notes after the results.", "values": {"filled_shells": {"Cr 3d": {"electrons_per_atom": 4.0, "centre_eV": -3.29, "lower_mark_eV": -6.6, "upper_mark_eV": -1.5}, "V 3d": {"electrons_per_atom": 3.0, "centre_eV": -2.53, "lower_mark_eV": -6.5, "upper_mark_eV": -0.4}, "W 5d": {"electrons_per_atom": 3.2, "centre_eV": -5.14, "lower_mark_eV": -7.6, "upper_mark_eV": -1.0}, "O 2p": {"electrons_per_atom": 4.9, "centre_eV": -4.69, "lower_mark_eV": -7.1, "upper_mark_eV": -2.5}}, "shares_within_0.3_eV_of_the_valence_band_top_percent": {"V 3d": 56, "O 2p": 30, "W 5d": 10, "Cr 3d": 2, "the rest": 2}, "shares_within_0.3_eV_of_the_conduction_band_bottom_percent": {"W 5d": 42, "V 3d": 39, "Cr 3d": 11, "O 2p": 6, "the rest": 1}, "shares_of_the_highest_filled_state_percent": {"V 3d": 56, "O 2p": 34, "Cr 3d": 7, "W 5d": 1, "the rest": 2}, "shares_of_the_lowest_empty_state_percent": {"V 3d": 54, "W 5d": 32, "Cr 3d": 8, "O 2p": 4, "the rest": 2}, "other_spins_edge_below_the_valence_band_top_eV": 1.85, "other_spins_edge_above_the_conduction_band_bottom_eV": 1.05, "top_and_bottom_have_opposite_spins": false}, "structure": {"cell": {"a": 6.386, "b": 6.486, "c": 6.259}, "sites": [["Cr", "2a", 0, 0, 0], ["V", "2d", 0, 0, 0.5], ["W", "4l", 0, 0.5, 0.2485], ["O", "4i", 0, 0.3052, 0], ["O", "4j", 0, 0.3051, 0.5], ["O", "8o", 0.2013, 0, 0.2466]], "relaxed_in": "r²SCAN+U (U = 1 eV on Cr, 1 eV on V and 3 eV on W)", "starting_structure": "a calculated one, made by putting other elements into a structure from the Materials Project or the Crystallography Open Database and relaxing it with the learned potential PET-OMat"}, "ground_state": {"method": "r²SCAN+U", "program": "our DFT code", "energy_above_hull_meV_per_atom": 0, "magnetic_order": "ferromagnetic"}, "notes_on_the_results": {"notes": ["The remaining notes are on the crystal's structure and ground state.", "The gap depends on the magnetic order: on the k-points of the final runs in r²SCAN+U, an order with opposed spins at +9.7 meV per Cr or V or W atom has a gap about 0.3 eV wider than the given order's.", "The electrons with a U may settle in several states, and this is the lowest that a search found in this cell.", "A U works against bonds between atoms of Mo or W, and favours moments in their place: in our tests with r²SCAN, it removed the pairs of MoO₂'s measured structure, and took the real La₂Mo₂O₇ from 9 to 67 meV per atom above the hull. Here such atoms have moments and lie near enough to bond, so those moments, the structure and any gap may be false, and the crystal may seem more stable than it is."]}, "run_times": {"this_property": ["Our DFT code, r²SCAN+U single point with density of states (12 atoms, 245 k-points, 1,296-point k-mesh for the density of states, spin-polarised): 31 s on 16 vCPUs (AMD EPYC)."]}}